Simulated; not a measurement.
{"formula": "TiSbO3Cl", "space_group": "C2/m", "property": "band gap", "method": {"name": "HSE06, without phonons or spin–orbit coupling, but for the values that name the coupling", "program": "dft", "known_error": "In our tests on 25 oxides of early transition metals to which it gave 2 to 4 eV, HSE06 missed the measured gap, mostly an edge of absorption, by 0.4 eV on average, and was usually too wide."}, "notes": ["HSE06's band edges were sought on its k-mesh, at points where the ground state's bands lie at or near their edges, and where its own levels pointed to a narrower gap. So a place that symmetry doesn't fix is usually taken from those bands, and is only rough.", "The change that spin–orbit coupling makes to the gap is from HSE06 made self-consistent with it.", "Coordinates of k are in the reciprocal axes of the conventional cell."], "values": {"band_gap_eV": 2.75, "gap_type": "indirect", "valence_top_at": "near k = (1, 0.33, −0.5)", "conduction_bottom_at": "Γ", "least_direct_gap_eV": 3.03, "least_direct_gap_at": "near k = (0.92, 0, 0.08)", "band_gap_with_spin_orbit_eV": 2.73, "least_direct_gap_with_spin_orbit_eV": 3.0}, "structure": {"cell": {"a": 9.572, "b": 3.788, "c": 10.782, "beta": 108.34}, "sites": [["Ti", "4i", 0.1231, 0, 0.4345], ["Sb", "4i", 0.2585, 0, 0.7849], ["O", "4i", 0.0844, 0, 0.6176], ["O", "4i", 0.1787, 0, 0.2835], ["O", "4i", 0.3366, 0, 0.5556], ["Cl", "4i", 0.4053, 0, 0.1238]], "relaxed_in": "r²SCAN+rVV10", "starting_structure": "a calculated one, made by putting other elements into a structure from the Materials Project or the Crystallography Open Database and relaxing it with the learned potential PET-OMat"}, "ground_state": {"method": "r²SCAN+rVV10", "program": "dft", "energy_above_hull_meV_per_atom": 29, "band_gap_eV": 1.92, "band_gap_with_spin_orbit_eV": 1.9, "magnetic_order": "none"}, "run_times": {"this_property": ["HSE06 single point with band energies, 2 runs (12 atoms): 12 s (25 k-points, bands at 3 k-points) and 25 s (54 k-points, bands at 6 k-points) on 16 vCPUs (AMD EPYC).", "HSE06+SOC single point with band energies (12 atoms, 25 k-points, bands at 3 k-points): 68 s on 16 vCPUs (AMD EPYC).", "Together these used 28 vCPU-minutes."]}}